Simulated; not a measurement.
{"formula": "K3CaF6", "space_group": "P2_1/c", "property": "relaxed structure and formation energy", "method": {"name": "r²SCAN", "program": "dft", "known_error": "On oxides and halides in our tests, it missed measured formation enthalpies by 0.07 eV per atom and volumes by 1% on average. Its competing phases and elements may have used any of our builds. Put on one zero, their energies agreed within 0.13 meV per atom in nine of ten, but about one magnetic run in fifty ended in another state."}, "notes": ["The hull is built from a list of measured and predicted phases of these elements, in the same method. Most of those were relaxed by a learned potential and then loosely by DFT, which in a few left the potential's cell as it was.", "A label such as K1 counts that element's sites, in the structure's order.", "The formation energy is relative to bcc K, fcc Ca and F₂ molecules.", "Our list of phases has no other structure of this formula, so none was compared.", "r²SCAN can give a metal moments that are too large, or that the real one lacks, and can choose the wrong order."], "caution": "Some of these results are doubtful; see the notes after them.", "structure": {"cell": {"a": 6.481, "b": 6.669, "c": 10.624, "beta": 126.46}, "sites": [["K", "2a", 0, 0, 0], ["K", "4e", 0.2686, 0.0556, 0.7503], ["Ca", "2d", 0.5, 0, 0.5], ["F", "4e", 0.1291, 0.0835, 0.2761], ["F", "4e", 0.3069, 0.698, 0.0733], ["F", "4e", 0.3939, 0.2329, 0.0821]], "relaxed_in": "r²SCAN", "before_relaxation": {"source": "a calculated one from the Alexandria database", "space_group": "P2_1/c", "cell": {"a": 6.561, "b": 6.762, "c": 10.877, "beta": 126.18}, "sites": [["K", "2a", 0, 0, 0], ["K", "4e", 0.2693, 0.0547, 0.7504], ["Ca", "2d", 0.5, 0, 0.5], ["F", "4e", 0.1328, 0.0778, 0.2768], ["F", "4e", 0.3059, 0.6974, 0.0722], ["F", "4e", 0.396, 0.2336, 0.0827]]}}, "values": {"formation_energy_eV_per_atom": -2.966, "energy_above_hull_meV_per_atom": 93, "cohesive_energy_eV_per_atom": 3.96, "band_gap_eV": 0.0, "states_at_fermi_level_per_eV_per_atom": 1.03, "unenhanced_sommerfeld_coefficient_mJ_per_K2_per_mol_of_atoms": 2.43, "density_g_per_cm3": 2.44, "volume_Å3_per_atom": 18.47, "magnetic_order": "ferromagnetic", "kind_of_order_is_decided_in_this_method": false, "net_moment_μB_per_formula_unit": 1.0, "dimensions_of_bonding": 3, "is_polar": false, "nearest_neighbours_Å": {"Ca–F": 2.22, "K–F": 2.59}, "neighbours": {"K1": "6 F (2 at 2.59, 2 at 2.60 and 2 at 2.65 Å) [KF₆ octahedron, angles 81 to 99°]", "K2": "8 F (6 at 2.59 to 2.77 and 2 at 3.33 to 3.38 Å)", "Ca": "6 F (2 at 2.22, 2 at 2.25 and 2 at 2.26 Å) [CaF₆ octahedron, angles 80 to 100°]", "F1": "1 Ca at 2.22 Å and 3 K (2 at 2.59 and 1 at 2.64 Å)", "F2": "1 Ca at 2.25 Å and 4 K (3 at 2.60 to 2.77 and 1 at 3.38 Å)", "F3": "1 Ca at 2.26 Å and 4 K (2 at 2.65, 1 at 2.75 and 1 at 3.33 Å)"}, "shortest_distances_of_other_pairs_Å": {"K–Ca": 3.65, "K–K": 3.66}, "lowest_mixture_of_other_formulas": [{"formula": "KF", "space_group": "Fm-3m", "share_of_atoms": 0.4, "formation_energy_eV_per_atom": -2.929, "structure_is_from": "the Materials Project"}, {"formula": "CaF2", "space_group": "Fm-3m", "share_of_atoms": 0.3, "formation_energy_eV_per_atom": -4.245, "structure_is_from": "the Materials Project"}, {"formula": "KF2", "space_group": "I4/mmm", "share_of_atoms": 0.3, "formation_energy_eV_per_atom": -2.048, "structure_is_from": "our own calculations"}], "energy_above_that_mixture_meV_per_atom": 93}, "notes_on_the_results": {"notes": ["DFT reaches this structure both by itself and after a learned potential has taken the relaxation's first steps. No distortion of lower symmetry was looked for, except any that an order of spins or orbitals brings, so the crystal may be unstable against one.", "The states at the Fermi level are averaged over about 0.1 eV. Its bands overlap so little that this average may be what gives it most of them, so they and the Sommerfeld coefficient are only rough.", "The magnetic order is undecided, since the lowest states are too close to rank with confidence.", "Any gap is under 0.05 eV, as the valence and conduction bands touch or nearly do. The crystal's carriers and moments are those of holes in its anions' p bands. A functional without exact exchange spreads such holes too far, and so can a hybrid on the same symmetric structure. A real crystal would probably trap them, on single anions or in bonds between two, and not be a magnetic metal."]}, "run_times": {"relaxation_and_ground_state": ["The learned potential PET-MAD, first guess at the structure, which DFT may not use (20 atoms): 18 s on 4 vCPUs (AMD EPYC).", "r²SCAN single point, 3 runs (20 atoms): from 19 s (60 k-points, light settings) to 40 s (24 k-points, spin-polarised) on 4 vCPUs (Intel Xeon), summing to 93 s.", "r²SCAN single point, 56 runs (spin-polarised): from 10 s (20 atoms, 60 k-points, light settings) to 2.4 min (20 atoms, 240 k-points) on 16 vCPUs, summing to 34 min.", "r²SCAN relaxation, 2 runs (20 atoms, spin-polarised): 13 s (36 k-points, 4 steps) and 2.8 min (96 k-points, 6 steps) on 16 vCPUs (Intel Xeon).", "r²SCAN single point with band energies, 2 runs (20 atoms, 240 k-points, spin-polarised): 56 s (bands at 193 k-points) and 65 s (bands at 5 k-points) on 16 vCPUs (Intel Xeon).", "Together these used 10 vCPU-hours."]}}